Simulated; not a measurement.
{"property": "adsorption energy", "adsorbate": "Br", "adsorbate_name": "bromine atom", "adsorbate_formula": "Br", "surface": "bare cubic TaN(100), distorted", "series": ["Adsorption of single atoms on bare cubic TaN(100), distorted, changing the element"], "definition": "The energy of the slab with one adsorbate, less those of the relaxed clean slab and the free adsorbate, so that a negative one means binding. It has no zero-point, thermal or spin–orbit term.", "method": "Plane-wave PAW DFT, with a dipole correction and Gaussian smearing of 0.2 eV, extrapolated to none. r²SCAN+rVV10 relaxed the slabs at a cutoff of 570 eV with a Γ-centred 3×3 mesh. rev-vdW-DF2, vdW-DF2 and RPBE each relaxed the lowest structure and its references again, with no search of its own (so a looser form may be lower in it) and with the slab scaled to its own lattice, at 510 eV (570 for vdW-DF2). The free adsorbate is in a box, at Γ with 0.01 eV of smearing. The DFT code's cutoffs are the middle of a smooth edge, and its single points have its search for lower electronic states. The slab's runs have no spin, and that with the adsorbate was tested for a magnetic state.", "slab": "The slab was cut from the bulk crystal, with 3 atomic layers. The lowest is held at the bulk's places. The best arrangements from annealing with the learned potential PET-MAD-S were at most 0.01 eV lower in DFT. Its cell has 48 Ta and 48 N, and one adsorbate on one side, which is 0.65 per nm².", "search": "The learned potential PET-MAD with D3 and another learned potential proposed poses from 128 starts and 8 further moves. DFT took a few steps in 4 trials, and went on to relax 2. The search didn't look for reactions with the surface or for sites beneath it, which may lie lower. Starts were put in contact, so a barrier may lie between the gas and a structure here.", "known_errors": "Against 5 measured energies of small molecules on RuO₂, IrO₂ and TiN, r²SCAN+rVV10 failed our check. It missed them by 0.47 eV on average (41% of their mean), mostly binding too strongly. The other methods' errors in the energies were 31% in rev-vdW-DF2, 17% in vdW-DF2 and 36% in RPBE. None of those adsorbates had Br. Against the RPA on its own structures, on Cu, Ru, Mo and TiN, r²SCAN+rVV10 bound molecules more strongly by 0.42 eV on average (44%, in 38 cases), and atoms and radicals by 0.45 eV (12%, in 17). rev-vdW-DF2 did so by 21% and 13%. In 70 random cases, two searches that were at least as thorough as this one differed by over 0.05 eV in five (by up to 1.2 eV, or about 50%), and in a sixth only one of them found a minimum with the molecule whole. So a lower structure is missed in a few per cent or more. In 25 cases, 1.3 to 2 times the area moved the energy by 0.02 eV on average (1%), and 0.19 at most. On ten metallic faces two more held layers moved CO's and O's energies by 0.06 eV on average (2%), and by 0.13 at most. ", "notes": ["Real cubic TaN has vacancies. This perfect, thin slab distorts, which lifts one top N in four and lowers the energy by about 0.17 eV for each top Ta. That pattern is this cell's, not a measured one, and an adsorbate can change it.", "The energies here count from a higher, metastable form."], "adsorption_energy_eV": {"r²SCAN+rVV10": -4.09, "rev-vdW-DF2": -3.85, "vdW-DF2": -3.55, "RPBE": -3.41}, "the_same_from_half_of_Br2_eV": {"r²SCAN+rVV10": -2.92, "rev-vdW-DF2": -2.61, "vdW-DF2": -2.5, "RPBE": -2.29}, "in_r²SCAN+rVV10": {"geometry": {"about": "A bond here is a distance within 0.4 Å of the sum of two covalent radii, or 0.3 Å with H.", "binding": "It is bonded to 1 Ta of the surface.", "bonds_to_the_surface": {"adsorbate Br to surface Ta (which had 5 N among its neighbours)": {"ang": [2.57], "bond_index_ICOBI": [0.69]}}, "height_of_its_lowest_Br_over_the_outermost_N_ang": 2.08, "largest_move_in_the_slab_but_for_H_ang": {"N": 0.29}, "shortest_distance_to_its_periodic_images_ang": 12.41}, "parts_of_the_energy_eV": {"straining_the_slab": 0.29, "joining_the_two_in_those_shapes": -4.38}, "rVV10's_term_within_the_whole_eV": -0.17, "bader_charges_e": {"net_on_the_adsorbate's_atoms": -0.65, "at_its_closest_bonds_before_and_after": {"surface Ta (which had 5 N among its neighbours)": [1.82, 1.99]}}, "work_function_clean_and_covered_eV": [3.35, 3.83], "d_band_centre_of_the_clean_site_from_the_fermi_level_eV": {"Ta": 0.56}, "moments_muB": {"free_adsorbate": 1.0, "clean_slab": 0.0, "slab_with_the_adsorbate": 0.0, "of_which_on_the_adsorbate_by_hirshfeld": 0.0}, "vibrations": {"about": "Harmonic and unscaled. The slab is fixed but for atoms bonded to the adsorbate (unless 6.5 or more times as heavy as their partner), so some modes are partly the slab's. The zero-point change is with all of it fixed. The adsorbed list has only modes with over 12% of their kinetic energy on the adsorbate. Modes against the surface are rough, and those under 100 cm⁻¹ aren't listed.", "adsorbed_per_cm": [204], "change_of_zero_point_energy_on_adsorption_eV": 0.02}, "other_relaxed_structures": [{"binding": "It is bonded to 2 Ta of the surface.", "closest_bonds": ["adsorbate Br to surface Ta (which had 5 N among its neighbours), 2.81 Å", "adsorbate Br to surface Ta (which had 5 N among its neighbours), 2.81 Å"], "energy_from_the_same_zero_eV": -3.98}], "structure": {"about": "In Å, from the slab's nearest atom, with z along the outward normal.", "cell_ang": [[12.409, 0.0, 0.0], [0.0, 12.409, 0.0], [0.0, 0.0, 22.0]], "adsorbate": ["Br 0.26 0.01 2.55"], "nearest_atoms_of_the_slab": ["Ta 0.00 0.00 0.00", "N -1.59 1.48 0.26", "N 1.67 1.47 -0.08", "N 1.65 -1.67 -0.06", "N -1.44 -1.68 0.13", "Ta -0.01 2.89 -0.15", "Ta 3.30 -0.22 -0.14", "Ta -2.94 -0.13 -0.17", "Ta -0.04 -3.33 -0.14", "N 0.08 -0.27 -2.25"]}}, "as_the_other_functionals_relaxed_it": {"rev-vdW-DF2": {"lattice_longer_by_percent": 0.4, "bond_from_its_Br_to_Ta_ang": 2.57}, "vdW-DF2": {"lattice_longer_by_percent": 2.9, "bond_from_its_Br_to_Ta_ang": 2.62, "note": "Relaxed again without the adsorbate, its slab ended 0.05 eV below its first form in this functional, and its energies count from that lower one."}, "RPBE": {"lattice_longer_by_percent": 1.2, "bond_from_its_Br_to_Ta_ang": 2.61}}, "orbital_levels_from_the_vacuum_eV": {"about": "An empty level within 1.2 eV of the vacuum is left out.", "r²SCAN+rVV10": {"free_adsorbate": {"highest_filled": -7.73, "lowest_empty": -6.78}}}, "runs_below": "They are those on the slab with its adsorbate, and any that ran out of memory. The references' had like inputs, and are left out with their warnings. The first steps were stopped after six on purpose, which the DFT code can call a failure.", "run_times": ["run in the DFT code that needed more memory, 12 runs: 147 to 812 s each on 8 vCPUs (AMD EPYC, Intel Xeon).", "relaxations with a learned potential, and not DFT (97 atoms): 9 s on one shared H100.", "search for poses with the learned potential PET-MAD-S 1.6.0 and D3 (97 atoms): 435 s on 16 vCPUs (AMD EPYC).", "r²SCAN+rVV10 first steps from several poses in the DFT code (97 atoms): 2,860 s on 16 vCPUs (Intel Xeon).", "r²SCAN+rVV10 relaxation, 2 runs (97 atoms): 242 to 246 s each on 16 vCPUs (AMD EPYC).", "r²SCAN+rVV10 forces at displaced structures, for vibrations, in the DFT code (97 atoms): 2,378 s on 16 vCPUs (Intel Xeon).", "run in the DFT code that needed more memory: 4,542 s on 16 vCPUs (AMD EPYC).", "r²SCAN+rVV10 single point (97 atoms): 6,515 s on 32 vCPUs (AMD EPYC).", "r²SCAN+rVV10 single point (97 atoms): 304 s on 16 vCPUs (AMD EPYC).", "rev-vdW-DF2 relaxation (97 atoms): 321 s on 16 vCPUs (AMD EPYC).", "rev-vdW-DF2 single point (97 atoms): 99 s on 16 vCPUs (AMD EPYC).", "vdW-DF2 relaxation (97 atoms): 1,407 s on 16 vCPUs (Intel Xeon).", "vdW-DF2 single point (97 atoms): 471 s on 16 vCPUs (Intel Xeon).", "RPBE relaxation (97 atoms): 482 s on 8 vCPUs (AMD EPYC).", "RPBE single point (97 atoms): 109 s on 16 vCPUs (AMD EPYC)."]}